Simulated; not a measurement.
{"formula": "Y2RuSi2", "space_group": "C2/m", "property": "magnetic ordering temperature, exchange couplings and magnons", "method": {"name": "r²SCAN linear response, with a classical Monte Carlo", "program": "The DFT code and UppASD 6.0.2"}, "notes": ["The spins are turned slightly, with all the electrons free to relax, and the energy is mapped on E = −Σ J e·e over pairs of unit vectors, so a positive J favours parallel spins.", "The model leaves out anisotropy, which can hold a collinear order against a small gain.", "The Curie–Weiss temperature is much rougher than an ordering temperature, and can have the wrong sign where couplings compete.", "A coupling's neighbours are the number of such pairs that an atom of its first site has, on average.", "An element's sites are numbered as they come in the structure."], "caution": "Some of these results are doubtful; see the notes after them.", "values": {"curie_temperature_K": null, "mean_field_temperature_K": 78, "curie_weiss_temperature_K": 78, "model_keeps_the_order": false, "magnon_bandwidth_meV": null, "mean_spins_with_what_they_induce_μB": {"Y2": 0.27}, "chief_couplings": [{"pair": "Y2–Y2", "distance_Å": 3.48, "neighbours": 1, "J_meV": 1.33}, {"pair": "Y2–Y2", "distance_Å": 3.71, "neighbours": 2, "J_meV": 5.19}, {"pair": "Y2–Y2", "distance_Å": 4.21, "neighbours": 2, "J_meV": 2.13}, {"pair": "Y2–Y2", "distance_Å": 5.47, "neighbours": 2, "J_meV": 0.43}, {"pair": "Y2–Y2", "distance_Å": 5.73, "neighbours": 4, "J_meV": 0.39}, {"pair": "Y2–Y2", "distance_Å": 7.64, "neighbours": 2, "J_meV": -0.16}, {"pair": "Y2–Y2", "distance_Å": 7.96, "neighbours": 1, "J_meV": 0.62}, {"pair": "Y2–Y2", "distance_Å": 8.27, "neighbours": 4, "J_meV": 0.21}]}, "structure": {"cell": {"a": 10.661, "b": 4.212, "c": 10.07, "beta": 119.02}, "sites": [["Y", "4i", 0.0044, 0, 0.1761], ["Y", "4i", 0.1865, 0, 0.6073], ["Ru", "4i", 0.2708, 0, 0.1246], ["Si", "4i", 0.3503, 0, 0.9369], ["Si", "4i", 0.4981, 0, 0.6242]], "relaxed_in": "r²SCAN", "starting_structure": "a calculated one, made by putting other elements into a structure from the Materials Project or the Crystallography Open Database and relaxing it with the learned potential PET-OMat"}, "ground_state": {"method": "r²SCAN", "program": "dft", "energy_above_hull_meV_per_atom": 0, "magnetic_order": "ferromagnetic"}, "notes_on_the_results": {"notes": ["No d or f shell in it has a moment of over 0.25 μB, so the model takes the atoms with the largest moments for its spins. Such moments needn't act as rigid spins, so its temperatures may be far off.", "In this calculation it is a metal.", "All of one atom's couplings add up to: Y2 +20.2 meV. The model fades them out between 12 and 24 Å, and each sum is of the faded ones, though the chief couplings are given whole.", "Cooled in UppASD, the model ends in a spiral with a period of about 42 Å, 0.04 meV per spin below this order. That gain is 0.3% of the cooled state's energy. In that state the Y2–Y2 pairs at 7.64 Å that are parallel in this order have a mean cosine of +0.11, and the Y2–Y2 pairs at 10.92 Å that are parallel in this order have a mean cosine of +0.24.", "In a classical Monte Carlo (UppASD) the cooled state orders at 43 K, against 78 K in mean field. Since that state isn't the collinear order that was calculated, only the mean-field figure, which is nearly the same for both, is given as a value. Moments this small change their size as they turn, which the model leaves out, so the temperatures may be wrong by a factor of two or more.", "The response is on a k-mesh of 540 points, with a smearing of 0.1 eV.", "A metal's distant couplings converge slowly. In our test on 142 metals of up to 16 atoms, by the force theorem, a k-mesh 1.5 times as fine, with the couplings faded out by 36 Å, changed the mean-field temperature by a median 1%. It changed those stiffnesses and magnon speeds that we would give as values by a median 3%, and one in ten by over 14%, and it reversed the order's stability against small turns in 9 of the metals.", "The remaining notes are on the crystal's structure and ground state.", "DFT often gives a metal weak moments that the real one lacks, so this one's may not be real."]}, "run_times": {"this_property": ["r²SCAN single point (10 atoms, 80 k-points, spin-polarised, light settings): 16 s on 4 vCPUs (AMD EPYC).", "r²SCAN single point with exchange couplings (10 atoms, 540 k-points, spin-polarised): 16 min on 8 vCPUs (Intel Xeon).", "UppASD, classical Heisenberg Monte Carlo temperature scan with the model's ground state (2 spins and 591 couplings per cell, supercells of some thousands of spins): 27 min on 2 vCPUs (AMD EPYC).", "Together these used 3.1 vCPU-hours."]}}